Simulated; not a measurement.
{"material": "amorphous SiO₂/largely crystalline HfO₂ with an oxide layer of 50% Al and 50% Ta", "family": "dipole layers between amorphous silica and largely crystalline hafnia", "design": {"dopant": "Ta", "codopant": "Al", "share": 50}, "added_cations_1e14_per_cm2": {"Al": 3.63, "Ta": 3.63}, "method": "Learned potentials made this structure. NEP89 quenched the two films, and PET-MAD relaxed them, and then, with every mass set to 25 u, melted the middle of the stack at 5000 K, held it at 3200 K for 4.5 ps, cooled it to 1400 K in 9 ps and then to 100 K, and relaxed it. r²SCAN at 500 eV (PAW, Γ point, dipole correction) then relaxed it for up to 12 steps, towards 0.12 eV/Å. Atoms tagged 0 stayed where the potentials put them, and those tagged 2 moved as one body. The undoped stacks' and crystalline oxides' values were calculated beforehand in the DFT code, with the same PAW files. A threshold shift is the vacuum step of a blank, which is the same stack with a layer of HfO₂, less this stack's.", "check_against_measurements": "This method missed its check: for six elements, differences between mean shifts were 0.32 V off, where 0.25 was allowed and predicting no change gives 0.44. That supports a large change's direction, and not its size. The other quantities are unchecked. Measured with Al alone, in other stacks: +40 mV for each 10¹⁴/cm² (Suarez-Segovia et al., IEEE Electron Device Letters), and +0.12 V for 0.56 nm of its oxide (Zheng et al., IEEE Transactions on Electron Devices, 2022).", "limits": "There is no silicon channel, gate metal or fixed charge, and the layer was put at the interface by hand. The potentials have no explicit long-range electrostatics. PET-MAD's energies favour large dipoles more than r²SCAN's do, so it probably exaggerates differences between layers. The slab's free faces can set its gap. The melt's height is fixed by an assumed volume for each oxide, which the added thickness mostly repeats.", "note": "This is one small glass. Its step scatters from glass to glass by 0.6 to 1.2 V, depending on the layer, so only the mean of many is a prediction. A state's shares are as the DFT code divides it among the atoms, and another division would give other shares.", "zero_of_the_shifts": "The blank only adds HfO₂ to HfO₂, which should shift nothing, yet its vacuum step lies 0.26 ± 0.05 V from that of the stack with no layer, for an unknown cause. So the zero of these shifts is unsure by about that much, and those from the blank were mostly more negative than the measured ones.", "threshold_shift_of_all_cells_V": {"mean": 0.101, "standard_error": 0.066, "cells": 125, "mean_from_the_stack_with_no_layer": 0.368}, "r2SCAN": {"vacuum_step_hafnia_less_silica_eV": -1.526, "slab_gap_eV": 3.232, "highest_filled_state_shares": {"O": 0.94, "Si": 0.0, "Hf": 0.05, "Al": 0.0, "Ta": 0.0}, "lowest_empty_state_shares": {"O": 0.32, "Si": 0.01, "Hf": 0.02, "Al": 0.01, "Ta": 0.64}, "threshold_shift_V": -0.101, "largest_force_left_eV_per_angstrom": 0.101, "dopants": {"Al": {"effective_coordination_number": 3.86, "oxygen_bond_angstrom": 1.763, "share_of_its_oxygens_on_Si": 0.5, "share_of_its_oxygens_on_Hf": 0.29}, "Ta": {"effective_coordination_number": 4.64, "oxygen_bond_angstrom": 1.922, "share_of_its_oxygens_on_Si": 0.35, "share_of_its_oxygens_on_Hf": 0.47}}, "Si_O_Si_bridges": 40, "oxygens_on_one_Si": 16, "O_O_bonds": 0}, "structure_from_the_learned_potentials": {"cell_angstrom": [10.5, 10.5, 29.0], "elements": "O O O Si O Si Si Si O O O O O O Si O Si Si O O O O O O Si O Si O O Si Si Si O Si O O O Si Si O O O O O O O O Si O O O Si O Si O O O O O O Si O Si O Si O Si O Si O Si O O O O O O O Hf O O O O O O Hf Hf Hf O Hf O Hf O O Hf O O O O O O O O O O Hf O O Hf O O O O Hf O Hf Hf O O O O Hf O Hf O O Hf O O O Hf Hf O O Hf Hf Hf Hf O Hf Hf O O Hf Al O O O Ta O O O Al Ta O Al O O Al O O Ta O O O O Ta O", "tags": "101000111111111001111000110001010101111100111011101011100000001001110000112112112122122211111222121211211222112211112222212112211111212222212221111111111111111111111111", "positions_angstrom": [[7.142, 6.74, 11.977], [4.009, 0.845, 5.721], [0.336, 9.838, 12.849], [4.506, 9.771, 5.836], [3.148, 3.468, 6.189], [2.521, 4.906, 6.785], [4.288, 6.357, 9.074], [9.262, 2.953, 9.192], [3.912, 0.321, 10.316], [2.466, 9.144, 11.588], [4.865, 5.821, 12.888], [1.243, 3.961, 11.699], [9.822, 5.898, 11.306], [9.054, 7.865, 13.092], [4.754, 2.155, 17.388], [4.399, 2.02, 8.081], [7.486, 9.611, 6.028], [4.262, 1.821, 9.707], [3.956, 2.834, 18.566], [1.318, 1.228, 11.444], [10.044, 8.886, 17.782], [7.993, 0.663, 5.886], [10.472, 0.589, 6.271], [8.596, 8.468, 5.613], [4.972, 9.77, 11.072], [6.49, 3.563, 12.452], [9.773, 7.464, 6.169], [3.448, 8.718, 5.125], [9.188, 4.302, 8.299], [1.484, 2.682, 10.742], [3.411, 1.947, 6.784], [1.726, 10.428, 12.292], [0.634, 7.739, 5.28], [0.644, 5.426, 12.115], [2.069, 1.305, 7.442], [0.163, 8.462, 15.099], [0.752, 8.006, 10.058], [7.962, 1.105, 13.692], [2.105, 7.739, 10.821], [8.197, 3.067, 10.39], [2.666, 6.396, 6.077], [0.243, 10.16, 8.666], [5.228, 0.048, 12.51], [5.7, 2.206, 10.36], [3.156, 7.377, 9.632], [9.349, 5.873, 6.096], [6.036, 9.731, 9.828], [9.855, 9.128, 13.888], [8.837, 8.447, 10.013], [8.902, 1.745, 8.165], [3.0, 2.752, 10.156], [9.834, 4.478, 6.81], [5.034, 5.685, 10.356], [6.974, 2.545, 11.32], [0.3, 2.748, 9.646], [1.863, 9.152, 6.965], [10.144, 7.732, 7.746], [6.03, 9.548, 5.255], [9.42, 3.087, 6.005], [0.948, 4.583, 6.959], [9.185, 1.55, 6.564], [3.348, 5.159, 8.142], [5.481, 6.62, 11.66], [7.209, 9.273, 7.59], [2.166, 7.961, 5.851], [7.639, 1.242, 12.115], [10.161, 8.657, 9.089], [6.179, 7.104, 14.85], [1.078, 0.036, 7.327], [4.611, 9.432, 7.434], [5.838, 8.989, 8.388], [5.655, 7.423, 8.777], [4.403, 9.362, 19.124], [3.0, 7.458, 19.936], [1.712, 4.346, 23.822], [2.883, 4.814, 19.772], [5.83, 7.516, 20.23], [4.151, 0.836, 23.872], [10.373, 7.306, 16.725], [8.274, 3.941, 19.509], [1.748, 2.599, 21.866], [9.755, 6.133, 18.834], [1.711, 0.846, 23.819], [6.964, 7.84, 23.823], [0.478, 0.445, 20.16], [5.589, 4.34, 22.349], [0.341, 4.342, 22.347], [8.257, 6.089, 23.447], [0.491, 4.364, 20.229], [2.235, 2.789, 19.7], [6.222, 8.674, 17.521], [4.414, 6.07, 19.753], [7.126, 6.11, 17.972], [4.154, 4.338, 23.873], [5.589, 0.838, 22.35], [9.402, 0.841, 23.875], [4.017, 2.205, 15.941], [1.75, 9.59, 21.865], [4.409, 10.132, 15.326], [9.405, 4.34, 23.873], [8.498, 7.181, 15.786], [0.509, 8.071, 20.268], [9.72, 2.593, 22.057], [0.945, 2.802, 18.231], [8.023, 0.26, 19.146], [8.255, 9.588, 23.448], [9.725, 9.594, 22.059], [4.472, 2.588, 22.06], [9.629, 9.621, 19.508], [10.423, 5.171, 16.52], [6.999, 6.091, 21.864], [9.723, 6.091, 22.054], [4.051, 7.739, 16.404], [9.926, 4.053, 18.242], [4.615, 5.903, 17.75], [7.218, 3.153, 15.591], [8.254, 2.59, 23.45], [4.474, 9.587, 22.057], [7.0, 9.585, 21.866], [6.964, 4.342, 23.82], [1.713, 7.839, 23.816], [10.23, 3.872, 14.981], [1.75, 6.087, 21.861], [1.3, 6.254, 19.704], [6.285, 2.84, 17.511], [4.474, 6.088, 22.057], [0.338, 0.844, 22.35], [3.007, 0.982, 20.152], [8.806, 2.362, 14.284], [5.743, 4.429, 20.223], [2.432, 9.698, 19.857], [6.677, 2.731, 19.651], [9.405, 7.839, 23.869], [8.18, 8.186, 19.889], [0.341, 7.84, 22.345], [5.592, 7.838, 22.35], [3.005, 6.088, 23.445], [3.004, 2.59, 23.448], [4.154, 7.838, 23.873], [7.893, 6.227, 19.801], [3.005, 9.587, 23.447], [6.997, 2.589, 21.867], [6.961, 0.839, 23.82], [6.458, 9.573, 19.606], [3.116, 6.212, 16.733], [0.251, 5.294, 13.676], [2.985, 5.016, 15.568], [6.529, 1.415, 14.551], [4.094, 9.552, 17.209], [8.2, 4.836, 14.506], [5.855, 0.944, 20.28], [2.74, 0.447, 13.446], [8.766, 7.273, 11.3], [4.461, 0.928, 14.028], [8.626, 10.191, 14.139], [5.21, 4.226, 13.448], [1.692, 6.704, 17.654], [1.852, 6.526, 11.86], [2.942, 3.383, 15.086], [8.875, 3.233, 16.717], [4.94, 8.174, 11.533], [5.992, 7.015, 16.779], [5.183, 0.618, 17.561], [1.321, 2.823, 14.962], [3.988, 2.903, 13.613], [5.769, 4.342, 15.128], [7.845, 6.598, 14.167], [2.361, 9.824, 17.732]]}, "structure_after_r2SCAN": {"cell_angstrom": [10.5, 10.5, 29.0], "elements": "O O O Si O Si Si Si O O O O O O Si O Si Si O O O O O O Si O Si O O Si Si Si O Si O O O Si Si O O O O O O O O Si O O O Si O Si O O O O O O Si O Si O Si O Si O Si O Si O O O O O O O Hf O O O O O O Hf Hf Hf O Hf O Hf O O Hf O O O O O O O O O O Hf O O Hf O O O O Hf O Hf Hf O O O O Hf O Hf O O Hf O O O Hf Hf O O Hf Hf Hf Hf O Hf Hf O O Hf Al O O O Ta O O O Al Ta O Al O O Al O O Ta O O O O Ta O", "tags": "101000111111111001111000110001010101111100111011101011100000001001110000112112112122122211111222121211211222112211112222212112211111212222212221111111111111111111111111", "positions_angstrom": [[7.134, 6.664, 11.868], [4.009, 0.845, 5.721], [0.309, 9.81, 12.72], [4.506, 9.771, 5.836], [3.148, 3.468, 6.189], [2.521, 4.906, 6.785], [4.283, 6.352, 9.043], [9.264, 2.951, 9.182], [3.885, 0.288, 10.243], [2.496, 9.115, 11.554], [4.834, 5.769, 12.804], [1.216, 3.923, 11.683], [9.811, 5.855, 11.177], [9.047, 7.827, 12.943], [4.764, 2.052, 17.216], [4.399, 2.02, 8.081], [7.486, 9.611, 6.028], [4.248, 1.802, 9.691], [4.021, 2.758, 18.421], [1.312, 1.192, 11.36], [10.08, 8.816, 17.578], [7.993, 0.663, 5.886], [10.472, 0.589, 6.271], [8.596, 8.468, 5.613], [4.932, 9.73, 11.015], [6.507, 3.499, 12.438], [9.773, 7.464, 6.169], [3.448, 8.718, 5.125], [9.188, 4.302, 8.299], [1.479, 2.664, 10.707], [3.411, 1.947, 6.784], [1.716, 10.401, 12.216], [0.634, 7.739, 5.28], [0.613, 5.404, 12.027], [2.069, 1.305, 7.442], [0.174, 8.373, 14.924], [0.726, 8.032, 10.062], [7.95, 1.023, 13.584], [2.094, 7.722, 10.78], [8.196, 3.058, 10.376], [2.666, 6.396, 6.077], [0.243, 10.16, 8.666], [5.209, 0.024, 12.424], [5.683, 2.182, 10.344], [3.138, 7.366, 9.587], [9.349, 5.873, 6.096], [6.036, 9.731, 9.815], [9.845, 9.07, 13.75], [8.802, 8.445, 9.953], [8.902, 1.745, 8.165], [2.998, 2.745, 10.145], [9.834, 4.478, 6.81], [5.021, 5.645, 10.299], [6.972, 2.498, 11.278], [0.306, 2.75, 9.604], [1.863, 9.152, 6.965], [10.144, 7.732, 7.746], [6.03, 9.548, 5.255], [9.42, 3.087, 6.005], [0.948, 4.583, 6.959], [9.185, 1.55, 6.564], [3.348, 5.159, 8.142], [5.47, 6.577, 11.595], [7.209, 9.273, 7.59], [2.166, 7.961, 5.851], [7.626, 1.156, 12.008], [10.146, 8.67, 9.075], [6.212, 7.037, 14.628], [1.078, 0.036, 7.327], [4.611, 9.432, 7.434], [5.838, 8.989, 8.388], [5.655, 7.423, 8.777], [4.406, 9.297, 18.941], [2.993, 7.405, 19.726], [1.716, 4.303, 23.611], [2.887, 4.768, 19.574], [5.834, 7.465, 20.023], [4.155, 0.794, 23.661], [10.368, 7.222, 16.543], [8.257, 3.879, 19.304], [1.752, 2.556, 21.654], [9.752, 6.077, 18.622], [1.715, 0.803, 23.608], [6.968, 7.797, 23.612], [0.457, 0.4, 19.956], [5.593, 4.297, 22.138], [0.345, 4.3, 22.136], [8.261, 6.046, 23.236], [0.487, 4.311, 20.022], [2.252, 2.746, 19.506], [6.192, 8.553, 17.304], [4.417, 6.03, 19.539], [7.09, 6.019, 17.799], [4.158, 4.296, 23.662], [5.593, 0.795, 22.139], [9.406, 0.799, 23.664], [3.966, 2.114, 15.798], [1.754, 9.548, 21.654], [4.409, 10.055, 15.173], [9.409, 4.298, 23.661], [8.487, 7.096, 15.649], [0.508, 8.021, 20.061], [9.724, 2.551, 21.846], [0.992, 2.764, 18.023], [8.02, 0.177, 18.876], [8.259, 9.546, 23.237], [9.729, 9.551, 21.848], [4.476, 2.546, 21.848], [9.626, 9.565, 19.283], [10.441, 5.079, 16.353], [7.003, 6.048, 21.652], [9.727, 6.048, 21.842], [4.048, 7.647, 16.161], [9.935, 3.98, 18.056], [4.584, 5.819, 17.539], [7.222, 3.095, 15.433], [8.258, 2.548, 23.238], [4.478, 9.545, 21.846], [7.004, 9.542, 21.655], [6.968, 4.3, 23.608], [1.717, 7.797, 23.605], [10.216, 3.795, 14.81], [1.754, 6.045, 21.649], [1.297, 6.208, 19.493], [6.293, 2.737, 17.319], [4.478, 6.046, 21.845], [0.342, 0.801, 22.138], [3.001, 0.929, 19.956], [8.82, 2.276, 14.129], [5.742, 4.406, 20.024], [2.443, 9.646, 19.651], [6.644, 2.696, 19.441], [9.409, 7.796, 23.658], [8.184, 8.128, 19.671], [0.345, 7.797, 22.133], [5.596, 7.795, 22.138], [3.009, 6.045, 23.234], [3.008, 2.547, 23.237], [4.158, 7.795, 23.662], [7.883, 6.167, 19.599], [3.009, 9.544, 23.236], [7.001, 2.546, 21.655], [6.965, 0.796, 23.608], [6.465, 9.526, 19.381], [3.104, 6.144, 16.518], [0.166, 5.319, 13.578], [2.937, 4.94, 15.369], [6.523, 1.346, 14.436], [4.099, 9.442, 17.02], [8.186, 4.749, 14.372], [5.875, 0.891, 20.071], [2.703, 0.432, 13.383], [8.745, 7.224, 11.182], [4.44, 0.894, 13.926], [8.608, 10.11, 14.044], [5.194, 4.19, 13.373], [1.701, 6.642, 17.456], [1.832, 6.49, 11.792], [2.903, 3.305, 14.921], [8.884, 3.149, 16.549], [4.939, 8.132, 11.476], [5.978, 6.894, 16.552], [5.199, 0.517, 17.375], [1.294, 2.738, 14.755], [3.979, 2.869, 13.488], [5.749, 4.301, 15.059], [7.881, 6.518, 14.001], [2.371, 9.744, 17.536]]}, "run_times": ["melt and quench of 2 cells with the learned potential PET-MAD, 64 runs (168 atoms): 2,241 to 5,120 s each on 4 vCPUs (AMD EPYC, Intel Xeon).", "r²SCAN relaxation, 128 runs (168 atoms): 85 to 1,260 s each on 16 vCPUs (AMD EPYC, Intel Xeon).", "HSE06 single point, 3 runs (168 atoms): 426 to 1,190 s each on 16 vCPUs (AMD EPYC, Intel Xeon)."]}